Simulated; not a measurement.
{"title": "A matched pair for the selective deposition of Mo: Mo(cht)(CO)₃, with pyridine as the inhibitor, on TiN(100) and on Al₂O₃", "precursor": "Mo(cht)(CO)₃ [tricarbonyl(cycloheptatriene)molybdenum]", "inhibitor": "pyridine", "co-reactant": "H₂ [hydrogen]", "series": ["Selective deposition: each precursor, after pyridine, on two surfaces. The first is bare TiN(100), and the second is amorphous Al₂O₃ with 7.2 OH per nm²", "Selective deposition: Mo(cht)(CO)₃ [tricarbonyl(cycloheptatriene)molybdenum], after each inhibitor, on two surfaces. The first is bare TiN(100), and the second is amorphous Al₂O₃ with 7.2 OH per nm²"], "method": "Plane-wave PAW DFT, on periodic slabs. Learned potentials quenched any glass and proposed the poses and paths, and r²SCAN+rVV10 refined the lowest, so it gives the structures, bond lengths and charges. The other functionals' energies are single points on those structures, with hybrids only where the slab has a gap. A lower pose or path may exist, and only a few sorts of first reaction were searched. On a layer those were up to three sorts at what is left of the surface, and one attack on the inhibitor.", "known_errors": "Such calculations failed our test of whether they predict a measured selectivity. A kinetic rule, which we fixed beforehand, turned their energies into a call of growth on one surface, on the other, or with no selectivity. It was right for 22 of 50 published cases (44%), where always saying “no selectivity” is right for 25. Of the 25 selective cases it got 6 and had 3 backwards, and it called 9 of the other 25 selective. Where all the functionals agreed it was right for 19 of 38. On 24 further cases it got 11, as does that same guess. This tests the slabs, the energies and that rule together, and says nothing of any one energy's accuracy. The simpler comparisons of rates that are given here weren't tested themselves, and neither they nor the methods' agreement should be read as a forecast of whether or where a film grows. Each surface is one small, ideal patch, which is taken to stay as it is. A rate is that of the most reactive site that was found, however scarce, so a face with few such sites can seem as reactive as one with many. Steps, grain boundaries, dirt, later reactions, the precursor's decomposition in the gas and the growth of nuclei are left out, so a ratio of first steps' rates isn't a film's selectivity. This method's transition states missed our check against measurements: r²SCAN+rVV10 put 18 of 19, mostly of small molecules on silicon and metals, lower against the gas than experiments do, and was off by 0.38 eV on average (76% of their mean size, or 3.7 decades in a rate at 250 °C), and rev-vdW-DF2 by 0.30 eV (59%). A second check judged r²SCAN+rVV10's mean errors by pass marks that we fixed beforehand. Its measurements are mostly of small molecules, and its desorptions mostly of weakly bound ones, near 200 K. The 55 free-energy barriers to desorption from metals were 22% off, mostly too high, which passes, but is no better than guessing one value for all (rev-vdW-DF2 was 30% off, mostly too low, and misses). Without Au and Ag r²SCAN+rVV10's error is 32%, which would miss. The 31 on bare oxides and graphite were 18% off, which passes (rev-vdW-DF2 was 29% off, and misses). The 20 prefactors of desorption were 1.5 decades off, mostly too high, which only just passes, but is no better than guessing one value for all. The 16 free-energy barriers to a first reaction on metals were 26% off, mostly too low, which misses (rev-vdW-DF2 was 26% off, mostly too low, and misses). The 14 free-energy barriers to a layer's decomposition on metals were 51% off, mostly too high, which misses, and is no better than guessing one value for all (rev-vdW-DF2 was 50% off, and misses). The worst was four times too high, in a perfect layer that left its fragments no free site, and 3 more layers gave no value. The 10 chances that a precursor reacts at a collision were 4.2 decades off, too high in 8, which misses, and is no better than guessing one value for all (rev-vdW-DF2 was 4.0 decades off, too high in 8, and misses). About half of those references are our estimates from the dose that saturates a face, whereas the calculation is for its best site. The 12 chances that H₂ or CH₄ reacts at a collision with a metal were 1.6 decades off, too high in 12, which passes (rev-vdW-DF2 was 1.0 decades off, too high in 10, and passes). The 43 full layers' densities were 27% off, which misses. On metals the outcome was right for 42 of 43 molecules that react on heating, and 18 of 27 that leave whole, which misses. Another 5 of its slowest cases hadn't ended. No rate was checked for a precursor of Mo, Ru or Hf, on a native oxide, or for any precursor on a layer. The Al₂O₃ slab isn't in its lowest form. The values here count from the slab as it was prepared, unless they say otherwise.", "definitions": "Energies are electronic ones, in eV, with no zero-point term. A binding energy, a top and a reaction energy count from the surface and the molecule apart, and are negative where they lie lower. A reaction's top is its highest saddle, or what stands in for one, and its products may lie higher still. Its barrier is that top above the whole molecule's bound state, as it's given. No barrier was searched between that state and the gas or a path's start, so the desorption barrier is taken as the binding's size. A reaction's values are those of the site where its path was followed, and its product may lie lower at another. A table of the fastest reaction's rates takes each method's own fastest at each temperature. But on a layer each reaction's way in from the gas was followed too, and gives the top where it's the harder step. A layer's loss counts from the intact layer, with any co-reactant apart. It's that of one of the better-held molecules, so a weaker one may go sooner, and the last ones later. A method that has no value for it is given r²SCAN+rVV10's in the fates. Those and the uptakes are a freshly dosed layer's, before any co-reactant. A star marks what is bound to the surface, and ·H a molecule or ligand that has taken up a hydrogen.", "rates": {"about": "Rates are by transition-state theory, from each named method's energies on r²SCAN+rVV10's structures, with a value for each temperature. The spread is the range of the methods' logarithms. rev-vdW-DF2 and optB88-vdW are close kin, so their agreement shows little. Gases are ideal, with their translation, rigid rotation, symmetry number and spin. Calculated vibrations are r²SCAN+rVV10's harmonic ones, of the whole molecule and of the surface's light atoms that it engages. A small imaginary one counts as real, and any under 50 cm⁻¹ is raised to that. Estimated vibrations come from a rule of ours, which turns a gas's rigid motions into soft vibrations and is fitted to calculated ones, so their prefactors are only typical ones. On 919 calculated states, most of them outside that fit, it misses the free energy's thermal part by 12% on average (about 13-fold in a rate at 280 °C), and by far more with bulky ligands, so it's shifted to match a like calculated state where there is one. For a bulky precursor that is bonded or reacting on an insulator's layer, that shift instead comes from fits of ours to how tightly its structure is held, made on about 4,000 calculated states. With each face left out in turn, they miss those states' thermal part by 5% on average (about threefold in a rate at 250 °C). They're less sure in the most crowded states, and at a top that is no saddle. On a conductor's layer the same fits are used, and are less sure, since they were made on insulators. They're corrected there by half of their mean miss on the clean face, for that precursor or else for others. Every site is taken to cover 0.2 nm², to match the calculated one, to ignore its neighbours and to trap each molecule that strikes it while it's empty. Desorption follows from that by detailed balance. “At once” marks a constant over kT/h, about 10¹³ s⁻¹, where this theory fails and no spread is given. A reaction's rate is how fast an unreacted site is converted for good, if that were its only reaction. A product can fall back until its by-product leaves, or until a further step uses it up, which is assumed to take a second. Only the time that a site spends unreacted is counted, so a rate can exceed that step's. A layer's group that leaves as a molecule counts as lost only once it's in the gas. An H atom that splits off an arriving molecule on a metal is assumed not to return. The rate includes the wait for a molecule, so it can't exceed the collisions, and methods that all reach that limit may still differ on the barrier. Tunnelling, other conformers and a weakly bound molecule's free gliding are left out, so the spread isn't the whole error. These are single steps on an ideal face, and not rates of growth.", "celsius": [150, 250, 350], "pressures_Pa": {"precursor": 10, "inhibitor": 100, "co-reactant": 100}}, "surfaces": {"TiN(100)": {"is": "bare TiN(100)", "work_function_eV": {"r²SCAN+rVV10": 2.79}}, "Al₂O₃": {"is": "amorphous Al₂O₃ with 7.2 OH per nm²", "note": "This is one patch of 1.1 nm² of one glass, whose sites differ from each other and from other patches'.", "slab's_band_edges_from_the_vacuum_eV": {"r²SCAN+rVV10": {"highest_filled": -6.72, "lowest_empty": -2.14}, "HSE06-D3(BJ)": {"highest_filled": -7.6, "lowest_empty": -1.92}}}}, "precursor_on_the_clean_surfaces": {"TiN(100)": {"cell": "1.16 nm², 104 atoms before the gas, 3×3 k-points and 540 eV", "doubts": ["Some of these results are doubtful; see the notes after them."], "whole_molecule": {"held_by": "1 bond between its Mo and the face's N and 3 bonds between its C and the face's Ti", "shortest_distances_Å": {"its Mo to the face's N": 2.1, "its C to the face's Ti": 2.57}, "its_most_stretched_bond": "Mo–C, by 92%", "bader_charge_of_the_bound_molecule_e": -1.02, "binding_energy_eV": {"r²SCAN+rVV10": -2.32, "rev-vdW-DF2": -1.86, "optB88-vdW": -2.1, "spread": "0.46 eV (20%)"}, "vibrations": "calculated", "desorption": {"log10_prefactor_per_second_at_250_C": 19.4, "log10_rate_constant_per_second": {"r²SCAN+rVV10": [-7.8, -2.6, 0.9], "rev-vdW-DF2": [-2.3, 1.9, 4.7], "optB88-vdW": [-5.2, -0.4, 2.7], "spread": [5.5, 4.5, 3.8]}}}, "fastest_reaction_by_r²SCAN+rVV10_at_250_C": {"equation": "Mo(cht)(CO)₃ → Mo(cht)(CO)₂* + CO*", "doubts": ["Its top is the highest structure on the lowest way through all that DFT's search calculated, and may be no true saddle.", "Some of these results are doubtful; see the notes after them."], "sort": "scission of its Mo–CO bond", "lengths_at_its_top_Å": {"Mo–C, parting": 2.22}, "bader_charge_of_the_gas's_atoms_at_its_end_e": -1.18, "barrier_eV": {"r²SCAN+rVV10": 0.69, "rev-vdW-DF2": 0.59, "optB88-vdW": 0.6, "spread": "0.10 eV (14%)"}, "top_eV": {"r²SCAN+rVV10": -1.63, "rev-vdW-DF2": -1.27, "optB88-vdW": -1.5, "spread": "0.36 eV (22%)"}, "reaction_energy_eV": {"r²SCAN+rVV10": -2.63, "rev-vdW-DF2": -2.12, "optB88-vdW": -2.36, "spread": "0.51 eV (19%)"}, "vibrations": "calculated", "log10_prefactor_per_second_at_250_C": 13.5, "notes_on_the_results": {"doubts": ["An approximate top stands in for its transition state, so its rate is rough. By r²SCAN+rVV10 at 250 °C its product mostly falls back, so its rate rests on the assumed further step, and would be higher if that is quicker.", "Its reaction energy is that of a lower form of the product, to which no way was calculated."]}}, "other_reactions": [{"equation": "Mo(cht)(CO)₃ → MoC₁₀H₈O₃*, with new covalent bonds", "r²SCAN+rVV10": {"reaction_energy_eV": -1.68}, "notes_on_the_results": {"doubts": ["At 250 °C its product mostly falls back."]}}, {"equation": "Mo(cht)(CO)₃ → C₁₀H₇MoO₃* + H*, by C–H scission, on the face's metal atoms", "r²SCAN+rVV10": {"reaction_energy_eV": -1.13}}, {"equation": "Mo(cht)(CO)₃ → C₁₀H₇MoO₃* + H*, by C–H scission, with the H going to the face's N", "doubts": ["Some of these results are doubtful; see the notes after them."], "r²SCAN+rVV10": {"reaction_energy_eV": -0.84}, "notes_on_the_results": {"doubts": ["At 250 °C its product mostly falls back.", "Its reaction energy is that of a lower form of the product, to which no way was calculated."]}}], "notes_on_the_results": {"doubts": ["The bound molecule has a bond far longer than in the gas (Mo–C, by 92%), so it's only loosely called whole. Its binding, and the barriers that count from it, are those of a molecule that has already opened or partly come apart."]}}, "Al₂O₃": {"cell": "1.11 nm², 111 atoms before the gas, 1×1 k-points and 540 eV", "doubts": ["The loss of its triene wasn't among the sorts that were searched, and might be faster than any that is given."], "whole_molecule": {"held_by": "1 bond between its O and the face's Al and 1 hydrogen bond between its O and the face's H", "shortest_distances_Å": {"its O to the face's Al": 2.11, "its O to the face's H": 1.9}, "bader_charge_of_the_bound_molecule_e": -0.02, "binding_energy_eV": {"r²SCAN+rVV10": -1.17, "rev-vdW-DF2": -1.0, "optB88-vdW": -1.27, "HSE06-D3(BJ)": -1.2, "ωB97M-V": -1.18, "spread": "0.27 eV (23%)"}, "vibrations": "calculated", "desorption": {"log10_prefactor_per_second_at_250_C": 18.9, "log10_rate_constant_per_second": {"r²SCAN+rVV10": [6.3, 8.7, 10.3], "rev-vdW-DF2": [8.4, 10.4, 11.8], "optB88-vdW": [5.1, 7.8, 9.6], "HSE06-D3(BJ)": [6.0, 8.4, 10.1], "ωB97M-V": [6.3, 8.7, 10.3], "spread": [3.3, 2.6, 2.2]}}}, "fastest_reaction_by_r²SCAN+rVV10_at_250_C": {"equation": "Mo(cht)(CO)₃ → Mo(cht)(CO)₂* + CO", "sort": "loss of its CO to the gas", "lengths_at_its_top_Å": {"Mo–C, parting": 2.7, "Mo–O, forming": 2.36}, "barrier_eV": {"r²SCAN+rVV10": 1.37, "rev-vdW-DF2": 1.42, "optB88-vdW": 1.42, "HSE06-D3(BJ)": 1.47, "ωB97M-V": 1.35, "spread": "0.12 eV (9%)"}, "top_eV": {"r²SCAN+rVV10": 0.2, "rev-vdW-DF2": 0.43, "optB88-vdW": 0.15, "HSE06-D3(BJ)": 0.27, "ωB97M-V": 0.18, "spread": "0.28 eV (140%)"}, "reaction_energy_with_the_by_product_in_the_gas_eV": {"r²SCAN+rVV10": -0.01, "rev-vdW-DF2": 0.2, "optB88-vdW": -0.04, "HSE06-D3(BJ)": -0.05, "ωB97M-V": -0.29, "spread": "0.49 eV"}, "desorption_barrier_of_the_by_product_eV": {"r²SCAN+rVV10": 0.29, "rev-vdW-DF2": 0.28, "optB88-vdW": 0.35, "HSE06-D3(BJ)": 0.32, "ωB97M-V": 0.28, "spread": "0.07 eV (24%)"}, "vibrations": "calculated", "log10_prefactor_per_second_at_250_C": 12.8}, "other_reactions": [{"equation": "O–H* + Mo(cht)(CO)₃ → O–Mo(CO)₃(cht·H)*", "doubts": ["Some of these results are doubtful; see the notes after them."], "r²SCAN+rVV10": {"reaction_energy_eV": -0.49}, "notes_on_the_results": {"doubts": ["At 250 °C its product mostly falls back.", "Its saddle is DFT's version of a proposed path's top, and wasn't joined to the reactants and the product, so a higher one may lie on the way.", "A neighbouring proton served, and at the path's end its group hasn't got the reacting group's own in return.", "Its reaction energy is that of a lower form of the product, to which no way was calculated."]}}]}}, "inhibitor_on_the_clean_surfaces": {"TiN(100)": {"cell": "1.16 nm², 104 atoms before the gas, 3×3 k-points and 510 eV", "whole_molecule": {"held_by": "1 bond between its N and the face's Ti and 1 bond between its C and the face's Ti", "shortest_distances_Å": {"its N to the face's Ti": 2.06, "its C to the face's Ti": 2.26}, "its_most_stretched_bond": "C–C, by 6%", "bader_charge_of_the_bound_molecule_e": -1.06, "binding_energy_eV": {"r²SCAN+rVV10": -1.34, "rev-vdW-DF2": -0.94, "optB88-vdW": -1.07, "spread": "0.40 eV (30%)"}, "vibrations": "calculated", "desorption": {"log10_prefactor_per_second_at_250_C": 18.2, "log10_rate_constant_per_second": {"r²SCAN+rVV10": [2.6, 5.6, 7.6], "rev-vdW-DF2": [7.4, 9.5, 10.9], "optB88-vdW": [5.8, 8.2, 9.8], "spread": [4.8, 3.9, 3.3]}}}, "fastest_reaction_by_r²SCAN+rVV10_at_250_C": {"equation": "pyridine → C₅H₄N* + H*, by C–H scission, on the face's metal atoms", "doubts": ["Some of these results are doubtful; see the notes after them."], "sort": "scission of one of its C–H bonds on the face's metal atoms", "lengths_at_its_top_Å": {"C–H, parting": 1.75}, "bader_charge_of_the_gas's_atoms_at_its_end_e": -1.12, "barrier_eV": {"r²SCAN+rVV10": 1.31, "rev-vdW-DF2": 1.15, "optB88-vdW": 1.15, "spread": "0.16 eV (12%)"}, "top_eV": {"r²SCAN+rVV10": -0.03, "rev-vdW-DF2": 0.21, "optB88-vdW": 0.08, "spread": "0.24 eV"}, "reaction_energy_eV": {"r²SCAN+rVV10": -0.69, "rev-vdW-DF2": -0.35, "optB88-vdW": -0.56, "spread": "0.34 eV (49%)"}, "vibrations": "calculated", "log10_prefactor_per_second_at_250_C": 14.2, "notes_on_the_results": {"doubts": ["By r²SCAN+rVV10 at 250 °C its H could return within a second, so its rate holds only if that H is carried off."]}}, "log10_rate_of_the_fastest_reaction_per_site_per_second": {"r²SCAN+rVV10": [-0.3, 2.1, 2.1], "rev-vdW-DF2": [-0.3, 0.0, 0.2], "optB88-vdW": [1.2, 1.3, 1.3], "spread": [1.5, 2.1, 1.9]}, "other_reactions": [{"equation": "pyridine → C₅H₄N* + H*, by C–H scission, with the H going to the face's N", "r²SCAN+rVV10": {"reaction_energy_eV": -0.17}, "notes_on_the_results": {"doubts": ["At 250 °C its product mostly falls back."]}}]}, "Al₂O₃": {"cell": "1.11 nm², 111 atoms before the gas, 1×1 k-points and 540 eV", "doubts": ["Some of these results are doubtful; see the notes after them."], "whole_molecule": {"held_by": "1 bond between its N and the face's Al", "shortest_distances_Å": {"its N to the face's Al": 2.04}, "bader_charge_of_the_bound_molecule_e": 0.01, "binding_energy_eV": {"r²SCAN+rVV10": -1.47, "rev-vdW-DF2": -1.34, "optB88-vdW": -1.48, "HSE06-D3(BJ)": -1.47, "ωB97M-V": -1.49, "spread": "0.15 eV (10%)"}, "vibrations": "calculated", "desorption": {"log10_prefactor_per_second_at_250_C": 17.1, "log10_rate_constant_per_second": {"r²SCAN+rVV10": [1.3, 4.3, 6.3], "rev-vdW-DF2": [2.8, 5.6, 7.4], "optB88-vdW": [1.1, 4.2, 6.3], "HSE06-D3(BJ)": [1.3, 4.3, 6.4], "ωB97M-V": [1.0, 4.1, 6.2], "spread": [1.8, 1.5, 1.2]}}}, "reactions": "None was found, of the sorts that are searched.", "notes_on_the_results": {"doubts": ["One of the face's protons moved to, or well towards, another atom under the bound molecule. The binding includes that, and no barrier to it was searched for."]}}}, "inhibitor_layers": {"TiN(100)": {"form": "a layer of C₅H₄N from pyridine, held by C–Ti and N–Ti bonds (pyridine → C₅H₄N* + ½ H₂)", "doubts": ["Some of these results are doubtful; see the notes after them."], "molecules_in_the_cell": 8, "molecules_per_nm2": 4.5, "height_Å": 5.4, "bonds_to_the_face": {"C–Ti": {"for_each_molecule": 1.0, "mean_Å": 2.22}, "N–Ti": {"for_each_molecule": 1.0, "mean_Å": 2.19}}, "share_of_the_face_hidden_from_above": 0.89, "widest_opening_from_above_Å": 1.6, "widest_opening_with_one_missing_Å": 2.1, "energy_of_adding_the_first_eV": {"r²SCAN+rVV10": -0.8, "rev-vdW-DF2": -0.61, "optB88-vdW": -0.74, "spread": "0.19 eV (24%)"}, "loss_by_H₂": {"equation": "C₅H₄N* + H₂ → pyridine + H*", "top_eV": {"r²SCAN+rVV10": 0.47, "rev-vdW-DF2": 0.5, "optB88-vdW": 0.54, "spread": "0.07 eV (15%)"}, "reaction_energy_with_the_by_product_in_the_gas_eV": {"r²SCAN+rVV10": 0.79, "rev-vdW-DF2": 0.69, "optB88-vdW": 0.88, "spread": "0.19 eV (24%)"}, "vibrations": "calculated", "log10_rate_per_molecule_per_second": {"r²SCAN+rVV10": [-2.2, -1.1, -0.3], "rev-vdW-DF2": [-2.5, -1.3, -0.6], "optB88-vdW": [-3.0, -1.7, -0.9], "spread": [0.8, 0.6, 0.6]}}, "notes_on_the_results": {"doubts": ["The program warned of the cell with 1 molecule (density in vacuum).", "The program warned of the cell with 2 molecules (density in vacuum).", "The program warned of the cell with 3 molecules (density in vacuum).", "The program warned of the cell with 4 molecules (density in vacuum).", "The program warned of the cell with 5 molecules (density in vacuum).", "The program warned of the cell with 6 molecules (density in vacuum).", "The program warned of the cell with 7 molecules (density in vacuum).", "The program warned of the cell with 8 molecules (density in vacuum).", "The program warned of the cell with 9 molecules (density in vacuum).", "The program warned of the layer with a hole (density in vacuum)."]}}, "Al₂O₃": {"form": "a layer of whole pyridine molecules (pyridine → pyridine*)", "doubts": ["Some of these results are doubtful; see the notes after them."], "molecules_in_the_cell": 1, "molecules_per_nm2": 0.9, "height_Å": 4.3, "bonds_to_the_face": {"N–Al": {"for_each_molecule": 1.0, "mean_Å": 2.04}}, "share_of_the_face_hidden_from_above": 0.2, "widest_opening_from_above_Å": 8.3, "face's_protons_left_in_the_cell": {"O–H": 8}, "energy_of_adding_the_first_eV": {"r²SCAN+rVV10": -1.46, "rev-vdW-DF2": -1.35, "optB88-vdW": -1.49, "HSE06-D3(BJ)": -1.44, "ωB97M-V": -1.48, "spread": "0.14 eV (10%)"}, "notes_on_the_results": {"doubts": ["The layer that we call full hides 20% of the face, not counting the face's own groups, and has an opening 8.3 Å wide. One more molecule can be added, and only our criterion on its energy stops the layer there."]}}}, "precursor_on_a_full_layer": {"TiN(100)": {"cell": "1.78 nm², with 240 atoms in the slab and its layer, 2×2 k-points and a cutoff of 540 eV", "not_searched": ["The clean face's reaction Mo(cht)(CO)₃ → C₁₀H₇MoO₃* + H*, by C–H scission, with the H going to the face's N wasn't searched here.", "The clean face's reaction Mo(cht)(CO)₃ → MoC₁₀H₈O₃*, with new covalent bonds wasn't searched here."], "whole_molecule": {"held_by": "no bond or hydrogen bond, going by distances", "shortest_distances_Å": {"its O to an inhibitor's H": 2.52}, "height_of_its_Mo_above_the_undisturbed_layer's_highest_heavy_atom_Å": 3.3, "bader_charge_of_the_bound_molecule_e": -0.28, "binding_energy_eV": {"r²SCAN+rVV10": -0.61, "rev-vdW-DF2": -0.49, "optB88-vdW": -0.73, "spread": "0.24 eV (39%)"}, "vibrations": "estimated", "desorption": {"log10_rate_constant_per_second": {"r²SCAN+rVV10": [12.0, "at once", "at once"], "rev-vdW-DF2": ["at once", "at once", "at once"], "optB88-vdW": [10.5, 12.0, 12.9]}}}, "fastest_reaction_by_r²SCAN+rVV10_at_250_C": {"equation": "Mo(cht)(CO)₃ → C₁₀H₇MoO₃* + H*, by C–H scission, with the H going to an inhibitor's C", "doubts": ["Its way in between the inhibitors wasn't followed all the way from the gas, and may have a higher point.", "Some of these results are doubtful; see the notes after them."], "sort": "scission of one of its C–H bonds at an inhibitor's C", "lengths_at_its_top_Å": {"C–H, parting": 1.43}, "barrier_eV": {"r²SCAN+rVV10": 3.12, "rev-vdW-DF2": 3.28, "optB88-vdW": 3.27, "spread": "0.16 eV (5%)"}, "reaction_energy_eV": {"r²SCAN+rVV10": 1.02, "rev-vdW-DF2": 1.28, "optB88-vdW": 0.92, "spread": "0.36 eV (35%)"}, "vibrations": "estimated", "log10_prefactor_per_second_at_250_C": 10.6, "notes_on_the_results": {"doubts": ["Other bonds changed too, or an inhibitor was pushed up, and the energies include that."]}}, "log10_rate_of_the_fastest_reaction_per_site_per_second": {"r²SCAN+rVV10": [-32.5, -27.0, -24.1], "rev-vdW-DF2": [-35.8, -29.6, -26.2], "optB88-vdW": [-32.8, -27.3, -23.6], "spread": [3.3, 2.6, 2.6]}}, "Al₂O₃": "It wasn't calculated, since this layer isn't shown to stay at any of these temperatures, by any of the methods."}, "precursor_on_a_layer_with_one_molecule_missing": {"TiN(100)": {"cell": "1.78 nm², with 230 atoms in the slab and its layer, 2×2 k-points and a cutoff of 540 eV", "not_searched": ["The clean face's reaction Mo(cht)(CO)₃ → C₁₀H₇MoO₃* + H*, by C–H scission, with the H going to the face's N wasn't searched here.", "The clean face's reaction Mo(cht)(CO)₃ → MoC₁₀H₈O₃*, with new covalent bonds wasn't searched here."], "whole_molecule": {"held_by": "no bond or hydrogen bond, going by distances", "shortest_distances_Å": {"its H to an inhibitor's H": 2.11}, "height_of_its_Mo_above_the_undisturbed_layer's_highest_heavy_atom_Å": 3.1, "bader_charge_of_the_bound_molecule_e": -0.28, "binding_energy_eV": {"r²SCAN+rVV10": -0.62, "rev-vdW-DF2": -0.51, "optB88-vdW": -0.75, "spread": "0.24 eV (39%)"}, "vibrations": "estimated", "desorption": {"log10_rate_constant_per_second": {"r²SCAN+rVV10": [11.9, "at once", "at once"], "rev-vdW-DF2": ["at once", "at once", "at once"], "optB88-vdW": [10.4, 11.8, 12.8]}}}, "fastest_reaction_by_r²SCAN+rVV10_at_250_C": {"equation": "Mo(cht)(CO)₃ → Mo(cht)(CO)₂* + CO*, and then CO leaves to the gas", "doubts": ["Some of these results are doubtful; see the notes after them."], "sort": "scission of its Mo–CO bond", "lengths_at_its_top_Å": {"Mo–C, parting": 2.73}, "barrier_eV": {"r²SCAN+rVV10": 1.78, "rev-vdW-DF2": 1.99, "optB88-vdW": 1.84, "spread": "0.21 eV (12%)"}, "reaction_energy_with_the_by_product_in_the_gas_eV": {"r²SCAN+rVV10": 0.56, "rev-vdW-DF2": 0.88, "optB88-vdW": 0.56, "spread": "0.32 eV (57%)"}, "desorption_barrier_of_the_by_product_eV": "The products lie under 0.1 eV higher apart than where the path ended, which may be a strained state.", "vibrations": "estimated", "log10_prefactor_per_second_at_250_C": 11.6, "notes_on_the_results": {"doubts": ["Its saddle wasn't followed down to the reactants and the products."]}}, "log10_rate_of_the_fastest_reaction_per_site_per_second": {"r²SCAN+rVV10": [-16.6, -13.9, -12.1], "rev-vdW-DF2": [-20.4, -17.0, -14.7], "optB88-vdW": [-15.8, -13.3, -11.5], "spread": [4.6, 3.7, 3.2]}, "other_reactions": [{"equation": "Mo(cht)(CO)₃ → C₁₀H₇MoO₃* + H*, by C–H scission, on the face's metal atoms", "doubts": ["Some of these results are doubtful; see the notes after them."], "r²SCAN+rVV10": {"reaction_energy_eV": 0.39}, "notes_on_the_results": {"doubts": ["Its product has a MoC₁₀H₇O₃ with no bond to the face or the layer. Whether that would stay wasn't calculated."]}}, {"equation": "[C₅H₄N]* + Mo(cht)(CO)₃ → [C₅H₄N]Mo(cht)(CO)₂* + CO, where the inhibitor's group is in square brackets", "r²SCAN+rVV10": {"reaction_energy_with_the_by_product_in_the_gas_eV": 1.86}, "notes_on_the_results": {"doubts": ["In DFT its products didn't keep the equation's bonds while they lay together on the surface, so only their energy apart is given."]}}]}, "Al₂O₃": "It wasn't calculated, since this layer isn't shown to stay at any of these temperatures, by any of the methods."}, "comparison": {"about": "These are calculated steps on ideal slabs, and no forecast of whether or where a film grows, even where the methods agree. A rule that we built on such steps called 22 of 50 published cases of selective deposition rightly (44%), where always saying “no selectivity” gets 25. What follows comes from the same states as the rates above. The precursor's uptake is how often an empty site gains it for at least a second. Where the bound molecule stays that long, every collision is assumed to count, less any that a calculated saddle before that state turns back. Otherwise it's the collisions times the chance of its likeliest reaction that leaves its central atom there. It has a range where a product can fall back or carry that atom off, or where the whole molecule, if it ignored its neighbours, would fill most sites but leaves within a second, as the further step that uses that state up takes a second or no time. Where r²SCAN+rVV10 has a by-product leave within that second, its calculated exit is the further step, and gives no range. By our own criterion the inhibitor stays where a lone molecule takes the layer's form within 100 s at 100 Pa, and then can't return to the gas within a second. A form that loses an H to a metal, or an acidic one to a bare metallic nitride's N or a metal's adsorbed O (whose hop to the metal is assumed), stays instead unless it's over 0.2 eV uphill in free energy, with that H adsorbed or gone as H₂ at 0.1 Pa, and always where we lack the H's energy. The layer is then taken to be complete, unless heat removes one of its molecules, or takes one over the top of a scission on a metal (other than a β hydrogen's), within a second, which may only thin it, and the precursor then has no rate. Nor has it where a form that wouldn't last crosses such a top, or loses one of two fragments other than H, sooner than it returns to the gas. Otherwise, where no form stays the surface is taken to be clean, though a few molecules may still break there, and where only another form does, whose layer wasn't calculated, the precursor has no rate. A layer is full by our own cut-off on what a further molecule gains, and a missing molecule's site is as it was before the inhibitor came. Further bonds, cross-links and reactions of a molecule's leftover ligands are left out, and only a few sorts of loss were searched. A form that has given off a by-product is assumed not to return, though on a hydroxylated oxide it might, by taking a neighbouring OH's proton.", "the_inhibitor's_fate": {"TiN(100)": {"note": "These leave out its decomposition, which has no calculated rate.", "r²SCAN+rVV10": ["stays unless it decomposes", "stays unless it decomposes", "stays unless it decomposes"], "rev-vdW-DF2": ["stays unless it decomposes", "stays unless it decomposes", "stays but may not fill its layer"], "optB88-vdW": ["stays unless it decomposes", "stays unless it decomposes", "stays unless it decomposes"]}, "Al₂O₃": {"r²SCAN+rVV10": ["doesn't stay", "doesn't stay", "doesn't stay"], "rev-vdW-DF2": ["doesn't stay", "doesn't stay", "doesn't stay"], "optB88-vdW": ["doesn't stay", "doesn't stay", "doesn't stay"], "HSE06-D3(BJ)": ["doesn't stay", "doesn't stay", "doesn't stay"], "ωB97M-V": ["doesn't stay", "doesn't stay", "doesn't stay"]}}, "log10_of_the_precursor's_uptake_on_TiN(100)_over_that_on_Al₂O₃": {"without the inhibitor": {"r²SCAN+rVV10": ["3.4 to 9.6", "4.1 to 8.9", "4.6 to 8.4"], "rev-vdW-DF2": ["5.3 to 12.3", "5.6 to 11.1", "3.7 to 10.3"], "optB88-vdW": ["2.0 to 9.0", "3.0 to 8.4", "3.2 to 7.7"], "spread": [3.3, 2.7, 2.6]}}, "at_250_C": {"the inhibitor": "By r²SCAN+rVV10, on TiN(100) the inhibitor stays unless it decomposes, and on Al₂O₃ it doesn't stay. On TiN(100) the layer's form lasts only if the H that it loses is carried off. On TiN(100) H₂ removes a better-held molecule of the layer in about 10^1 s (C₅H₄N* + H₂ → pyridine + H*, +0.8 eV). What that leaves can differ from the calculated gap. On TiN(100) no rate is given for the layer's loss by heat.", "without the inhibitor": "By r²SCAN+rVV10, on TiN(100) the precursor binds by 2.3 eV and stays, and is assumed to be taken up at every collision, which is an upper limit, as any barrier on its way in is left out. On TiN(100) its bound state already has a bond far longer than in the gas, and so is partly reacted. On Al₂O₃ the precursor is taken up by reacting (Mo(cht)(CO)₃ → Mo(cht)(CO)₂* + CO), at about 10^-5 s⁻¹, or at very roughly 10^0 s⁻¹ if the product of another path (O–H* + Mo(cht)(CO)₃ → O–Mo(CO)₃(cht·H)*), which can fall back, is used up at once. Its calculated uptake is at least tenfold faster on TiN(100) by all 3 methods."}}, "run_times": {"about": "Measured hours of all the calculations that this pair draws on, most of which other records share. A card is a GPU.", "programs": ["dft", "dft", "PET-MAD-S 1.6.0", "simple-dftd3 1.7"], "r²SCAN+rVV10": {"core_hours": 1934.24, "card_hours": 2.46}, "rev-vdW-DF2": {"core_hours": 179.89}, "optB88-vdW": {"core_hours": 225.51}, "HSE06-D3(BJ)": {"core_hours": 2.71, "card_hours": 0.08}, "ωB97M-V": {"core_hours": 5.47, "card_hours": 0.15}, "searches, and other runs": {"core_hours": 661.21, "card_hours": 0.28}}}